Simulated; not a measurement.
{"formula": "Cu3Mg(OH)6Cl2", "space_group": "P-3m1", "property": "sound speeds, the Debye temperature, and rough estimates of the thermal conductivity", "method": {"name": "Christoffel's equation for sound, starting from the crystal as relaxed in r²SCAN+D3", "program": "dft", "run_in": "r²SCAN+D3", "by_quantity": ["Debye temperature, longitudinal speed of sound, transverse speed of sound: r²SCAN+D3, from the elastic constants"], "in_general": "The elastic constants, from strained cells in the ground state's own method, give the speeds and the Debye temperature. Cahill's model gives the conductivity of a glass, and Slack's formula a rough one for the crystal, with no scattering calculated and the anharmonicity guessed from Poisson's ratio. In our test on 51 measured crystals, with r²SCAN's elastic constants, Slack's was typically off by a factor of 2.6, either way. The ground state's own program gives the stresses. Our own scripts fit the elastic constants to them, and apply the published formulas."}, "values": {"longitudinal_sound_speed_of_a_polycrystal_in_km/s": 5.15, "shear_sound_speed_of_a_polycrystal_in_km/s": 2.93, "Debye_mean_of_the_sound_speeds_in_km/s": 3.21, "highest_sound_speed_in_any_direction_in_km/s": 5.85, "lowest_sound_speed_in_any_direction_in_km/s": 2.51, "acoustic_impedance_of_a_polycrystal_in_MRayl": 17.5, "Debye_temperature_from_the_elastic_constants_in_K": 436, "least_lattice_thermal_conductivity_at_300_K_by_Cahill's_model_in_W/(m_K)": 1.11, "lattice_thermal_conductivity_at_300_K_by_Slack's_formula_in_W/(m_K)": 2.5}, "structure": {"cell": {"a": 6.198, "c": 5.706}, "sites": [["Cu", "3e", 0.5, 0, 0], ["Mg", "1a", 0, 0, 0], ["O", "6i", 0.1753, 0.8247, 0.1588], ["H", "6i", 0.2001, 0.7999, 0.3229], ["Cl", "2d", "1/3", "2/3", 0.6278]], "relaxed_in": "r²SCAN+D3", "starting_structure": "a measured one from the Crystallography Open Database"}, "notes_on_the_results": {"notes": ["Sound, from the elastic constants by the DFT code's r²SCAN+D3: in a polycrystal 5.15 km/s lengthwise and 2.93 in shear, from a bulk modulus of 51.2 GPa, a shear modulus of 29.1 GPa and a density of 3.39 g/cm³. Its acoustic impedance is 17.5 MRayl.", "The three waves' speeds in km/s are 5.84, 3.36 and 2.51 along a; 4.50, 2.52 and 2.52 along c. Over all directions they range from 2.51 to 5.85.", "Debye temperature: 436 K, from a mean speed of 3.21 km/s, which is over the single crystal's directions and weights the slowest waves most.", "Cahill's model gives 1.11 W/(m K) at 300 K for the conductivity that its lattice would have as a glass, which is roughly the least that it could have.", "Slack's formula gives 2.5 W/(m K) at 300 K, for 18 atoms in the primitive cell and a Grüneisen parameter of 1.55, which is only guessed from Poisson's ratio, 0.26. No scattering of phonons was calculated."]}, "run_times": {"this_calculation": ["r²SCAN+D3 relaxation in a fixed cell for the elastic constants, 5 runs (18 atoms, 5×5×5 k-mesh, spin-polarised): from 5 s (1 step) to 20 s (5 steps) on 16 vCPUs (AMD EPYC), summing to 72 s."]}}